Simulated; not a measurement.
{"formula": "BaPtZn2", "space_group": "Cmcm", "property": "Bader charges", "method": {"name": "r²SCAN, with Bader's analysis of the density", "program": "our DFT code", "known_error": "In our tests on over 100 crystals, our DFT code's and VASP's mean charges of an element differed by 0.01 e in the median, and by about 0.3 e at most, in perchlorates, where our DFT code's match a calculation with all the electrons."}, "notes": ["A Bader charge is not an oxidation state: in a salt it's usually smaller, and in an alloy it also counts how the atoms share the space.", "Our own script averages the atoms' charges, and gives any maximum of the density on a bond between two like atoms of a non-metal or metalloid to those atoms.", "Electrons between the atoms, as in an electride, count as an atom's unless the density has a maximum there.", "The values leave out spin–orbit coupling."], "values": {"mean_charges_e": {"Ba": 1.21, "Pt": -1.32, "Zn": 0.06}, "mean_basin_volumes_Å3": {"Ba": 28.4, "Pt": 26.3, "Zn": 19.4}}, "structure": {"cell": {"a": 4.223, "b": 11.64, "c": 7.611}, "sites": [["Ba", "4c", 0, 0.0495, 0.25], ["Pt", "4c", 0, 0.7804, 0.25], ["Zn", "8f", 0, 0.3152, 0.061]], "relaxed_in": "r²SCAN", "starting_structure": "a calculated one, made by putting other elements into a structure from the Materials Project or the Crystallography Open Database and relaxing it with the learned potential PET-OMat"}, "ground_state": {"method": "r²SCAN", "program": "our DFT code", "energy_above_hull_meV_per_atom": 0, "magnetic_order": "none"}, "run_times": {"this_property": ["Our DFT code, r²SCAN single point with Bader charges (8 atoms, 540 k-points): 41 s on 4 vCPUs (AMD EPYC)."]}}